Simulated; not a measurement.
{"defect": "Si in place of Ga", "place": "5.9 Å into the GaN from interface 1, the Ga face, (0001), of GaN under SiO₂", "stack": "SiO₂ on the polar faces of GaN", "series": ["Si on the Ga site of GaN in a stack of SiO₂ on the polar faces of GaN, by its depth at interface 1, the Ga face, (0001), of GaN under SiO₂"], "model": "The clean cell has 266 atoms and is 11.5 × 11.5 Å in the plane. It repeats 12 Å of GaN and 13 Å of amorphous SiO₂, with no vacuum. In the plane the GaN has r²SCAN's lattice constant (a = 3.184 Å). The film is one small, fully bonded network of about 2.3 g/cm³, which stands in for the glass. Interface 1 has 12 Ga–O bonds to the film. Interface 2 has seven N–Si and four N–Ga bonds to the film, with four Ga atoms in the film beside it. Both faces' bonding was chosen by counting electrons, to fill every bond and to offset the crystal's polarisation. The cell has one threefold Ga atom and three threefold O atoms. The cell is one of 48 networks that were annealed by switching bonds under a model of springs, with six H atoms on chosen sorts of site. The learned potential PET-MAD relaxed the lowest, and r²SCAN chose among eight for a low energy, a clean gap, a small field in the channel and a usual density. The cell was aged until 47 anneals and pushes with PET-MAD proposed nothing that r²SCAN put 0.01 eV lower. r²SCAN then relaxed its atoms and its period. A real interface has many local structures, and this is only one.", "method": "Plane-wave PAW DFT in our DFT code, with waves that fade out about a cutoff of 510 eV and end at 561, the one k-point (¼, ¼, ¼) and 0.01 eV of Gaussian smearing. The meta-GGA r²SCAN and the screened hybrid HSE06 each relaxed all the atoms, at a fixed lattice. The learned potential PET-MAD, which knows no charge, relaxed 52 starts near this site and proposed 12 forms. Rough neutral single points, and then the relaxed states' orbitals, suggested which charges could be stable with the Fermi level between about -0.2 and 3.5 eV on HSE06's scale below. No charge past ±4 was tried, nor past ±2 in a cell that differs from the clean one only by an O atom or an added H. r²SCAN relaxed the likeliest forms, and some that were built by rule, with the charge +1 or 0. In each charge that it held, it also relaxed any new form among the lowest two that another learned potential found from those forms and 32 or more distortions. That search had two rounds, whose starts and forms are counted together, repeats included. The second had more and other distortions, and handed up to twice as many forms to r²SCAN. HSE06 relaxed the lowest of them and further starts, with the charge +1, 0 or −1. Each charge's lowest state was then solved again, in every functional, with a free spin and a search for lower electronic states. A charge counts only if it stays at the defect. Its periodic images are removed by this study's own solution of Komsa and Pasquarello's model, with a Gaussian charge and a fitted dipole between layers of calculated permittivity, lined up at the far atoms. As a check, HSE06 relaxed each state again in a cell of twice the area, without that search. A layer's band edges are calculated apart, in the same functional on a k-mesh, and lined up by the potential at its inner atoms. They are the bulk material's, and lack a thin layer's confinement, though a monolayer's are those of the lone sheet. A crystal's have r²SCAN's shift from spin–orbit coupling, which nothing else has, and a glass's lie in the tails of its bands. No energy has vibrations or temperature.", "known_errors": "Against 10 measured levels of dangling bonds at Si and SiC under SiO₂, HSE06 was 0.58 eV off on average (28% of the gap). That failed our check, as it did no better between like cases than predicting no change. On Si its +1/0 levels were on average 0.31 eV too low (28%), and its 0/−1 levels 0.13 eV too high (12%). On SiC those of a C adatom over a second-layer C, which may not be the measured centre, were 2.01 eV too high (62%). On the hollow site, which was tried afterwards, its +1/0 level was 0.43 eV too low (13%), and its 0/−1 level 0.92 eV too high (28%). Against 46 measured levels of main-group defects in bulk crystals, placed in the middle of such stacks' channels, HSE06 gave a value for 43, and was 0.13 eV off on average (7% of the gap). That missed our marks, but beat predicting no change between like cases. Against 24 measured levels of transition metals placed likewise, HSE06 was 0.18 eV off on average (13% of the gap). That passed our check. Against 9 measured levels in insulators, which are less surely assigned, HSE06 gave a value for 7, and was 0.54 eV off on average (8% of the insulator's calculated gap), mostly too low. That missed our marks, but beat predicting no change between like cases. Against 36 measured valence offsets at insulators, HSE06 was 0.73 eV off on average (36% of their size), mostly too low. That missed our marks, but beat predicting no change between like cases. HSE06's isotropic hyperfine couplings were a median of 22% from 9 measured ones. That missed our marks, but beat predicting no change between like cases. This stack's HSE06 barrier for holes from GaN into amorphous SiO₂, at its (0001) face, is 1.16 eV (53%) under the median of 4 laboratories' measurements, which span 1.4 eV. This stack's HSE06 barrier for holes from GaN into amorphous SiO₂, at its (000-1) face, is 1.60 eV (60%) under the median of 2 laboratories' measurements, which span 1.1 eV. This stack's HSE06 barrier for electrons from GaN into amorphous SiO₂, at its (0001) face, is 0.31 eV (11%) over one laboratory's measurement. This stack's HSE06 barrier for electrons from GaN into amorphous SiO₂, at its (000-1) face, is 1.10 eV (52%) over one laboratory's measurement. A 4×4 k-mesh moved r²SCAN's formation energies of seven defects by up to 0.03 eV (about 1%) in a stack on Si that is 12 Å wide, and a Si vacancy's by 0.18 eV (about 5%) in one of 11 Å. The search for forms had one round unless the method says two, and it can miss a lower one, above all in a glass. After one round, a harder search put some charge over 0.1 eV lower in r²SCAN in 18 of 70 random defects, by 0.55 eV on average (19% of those formation energies) and up to 1.3. After two, a third round did so in 8 of 50 others, by 0.47 eV on average (23% of those formation energies) and up to 1.0. A state with fewer than two unpaired electrons had our DFT code's light search for lower electronic states, and its standard one lowered none of 180 such states. In 139 defects, VASP's r²SCAN levels on the same structures differed by 0.02 eV on average (0.8% of the first layer's HSE06 gap).", "notes": ["None of the other charges that were tried gave HSE06 a deep level in that range. This cell can't show a shallow level."], "conventions": "Edges, levels and orbitals count from each functional's own valence edge of GaN, where that layer comes nearest to the defect. A formation energy has the Fermi level there, and exchanges atoms with Si and α-Ga. A solid element has its r²SCAN structure, a dense k-mesh, and no spin unless it's Cr, Mn, Fe, Co or Ni. A hybrid's energy for a metal is a doubtful zero, as the program often warned there of an unstable state, and its search lowered Co and Ni by 0.1 to 0.3 eV an atom. Atoms keep their numbers in the clean stack. The near atoms' places count from the defect's centre, with z across the layers. Each is at its periodic image nearest that, so a bond may cross the cell's edge. An IAO charge is an atom's charge in our DFT code's intrinsic atomic orbitals.", "the_site_in_the_clean_stack_in_HSE06": {"atoms": [{"atom": "Ga87", "bonds_angstrom": ["N 1.941", "N 1.947", "N 1.950", "N 1.964"], "bond_angles_degrees": [109.0, 109.1, 109.1, 109.1, 109.9, 110.5], "iao_charge": 0.85}]}, "band_edges_eV": {"HSE06": {"GaN": {"valence": 0.0, "conduction": 3.21}, "amorphous SiO₂": {"valence": -1.02, "conduction": 6.46}}, "HISS": {"GaN": {"valence": 0.0, "conduction": 4.06}, "amorphous SiO₂": {"valence": -1.32, "conduction": 7.23}}, "TASK": {"GaN": {"valence": 0.0, "conduction": 3.11}, "amorphous SiO₂": {"valence": -0.89, "conduction": 7.61}}, "r²SCAN": {"GaN": {"valence": 0.0, "conduction": 2.36}, "amorphous SiO₂": {"valence": -0.75, "conduction": 5.61}}, "G₀W₀ from HSE06, in the bulk crystal, on HSE06's scale, with no like correction to the defect's levels": {"known_error": "G₀W₀'s edges aren't shown to be better than the hybrids'. It has no vertex terms or vibrations, its gap of Si is 1.41 eV, or 26% over the 1.12 measured at room temperature, and a start from r²SCAN made seven crystals' gaps 6 to 15% narrower.", "GaN": {"valence": -0.8, "conduction": 3.11}}}, "lowest held charges as the Fermi level rises through the gap of GaN": {"HSE06": ["+1"], "HISS": ["+1"], "TASK": ["+1"], "r²SCAN": ["+1"]}, "charge_states": [{"charge": "+1", "formation_energy_eV": {"HSE06": -3.32, "HISS": -3.69, "r²SCAN": -2.71}, "in_HSE06": {"net_spin_moment_mu_B": 0, "atoms": [{"atom": "Si267", "bonds_angstrom": {"N74": 1.775, "N73": 1.78, "N71": 1.784, "N102": 1.794}, "bond_angles_degrees": [109.2, 109.2, 109.3, 109.4, 109.7, 110.0], "iao_charge": 1.43}], "new_bonds_angstrom": {"N71–Si267": 1.78, "N73–Si267": 1.78, "N74–Si267": 1.78, "N102–Si267": 1.79}, "largest_move_of_a_host_atom_angstrom": {"within 5 Å": 0.18, "beyond": 0.04}, "included_correction_for_periodic_images_eV": 0.08, "near_atoms_angstrom": {"Si267": [0.0, 0.0, 0.0], "N74": [0.41, 1.62, -0.59], "N73": [1.2, -1.16, -0.6], "N71": [-1.61, -0.46, -0.61], "N102": [0.01, 0.0, 1.79], "Ga86": [0.84, -3.03, 0.04], "Ga84": [-3.06, 0.77, 0.02], "Ga79": [-0.89, 3.03, 0.01], "Ga89": [3.07, -0.74, -0.01], "Ga59": [0.44, 1.75, -2.6], "Ga83": [-2.19, -2.29, 0.02], "Ga119": [0.49, 1.8, 2.57], "Ga90": [2.24, 2.26, -0.01], "Ga116": [-1.73, -0.53, 2.61], "Ga118": [1.33, -1.27, 2.61], "Ga58": [1.3, -1.27, -2.63], "Ga56": [-1.76, -0.49, -2.64]}}, "change of HSE06's formation energy in a cell of twice the area, eV": 0.02}], "to_add_to_HSE06's_formation_energies_eV": {"with Ga from GaN that is in equilibrium with the element N": -1.12}, "HSE06's levels beyond that range, without the electronic search, eV": {"+1/−1": 4.69}, "charges_tried_and_not_held": {"HSE06": {"0": "the charge or a change of bonds went elsewhere in the stack"}, "r²SCAN": {"0": "the charge or a change of bonds went elsewhere in the stack"}}, "agreement_of_the_functionals": {"formation_energies_of_one_sign": "1 of 1"}, "run_times": ["r²SCAN relaxation in our DFT code (266 atoms): 59 s on 16 vCPUs (AMD EPYC).", "search of the defect's forms with the learned potential PET-MAD, 2 runs (266 atoms): 163 to 354 s each on 16 vCPUs (AMD EPYC).", "r²SCAN single point with a search for lower states in our DFT code (266 atoms): 203 s on 16 vCPUs (AMD EPYC).", "r²SCAN rough single points on the proposed forms in our DFT code, 2 runs (266 atoms): 95 to 185 s each on 16 vCPUs (AMD EPYC 9755).", "r²SCAN relaxation in our DFT code, 6 runs (266 atoms): 11 to 23 s each on one H100.", "relaxations with a learned potential, and not DFT, 2 runs (266 atoms): 8 to 11 s each on one shared H100.", "r²SCAN single point with a search for lower states in our DFT code (266 atoms): 16 s on one H100.", "HSE06 relaxation in our DFT code (266 atoms): 371 s on 16 vCPUs (AMD EPYC).", "HSE06 single point with a search for lower states in our DFT code (266 atoms): 41 s on one H200.", "HSE06 relaxation in our DFT code, 5 runs (266 to 532 atoms): 20 to 42 s each on one H100.", "HSE06 single point with a search for lower states in our DFT code (266 atoms): 42 s on one H100.", "HISS single point with a search for lower states in our DFT code (266 atoms): 74 s on one H100.", "HISS single point with a search for lower states in our DFT code (266 atoms): 93 s on one H200.", "TASK single point with a search for lower states in our DFT code (266 atoms): 21 s on one H100.", "TASK single point with a search for lower states in our DFT code (266 atoms): 142 s on 16 vCPUs (AMD EPYC).", "HSE06 relaxation in our DFT code (532 atoms): 36 s on one H200."]}